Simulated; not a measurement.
{"formula": "LaRh2PtB", "space_group": "P4/mmm", "property": "electric field gradients and quadrupole couplings", "method": {"name": "r²SCAN", "program": "dft", "known_error": "These runs use's own PAW data, which differ from the ground state's."}, "notes": ["The gradients are for atoms at rest. Vzz is the tensor's principal value of largest size. A coupling is the size of eQVzz/h, for the isotope's tabulated quadrupole moment Q (Stone, IAEA, INDC(NDS)-0833, 2021).", "Spin–orbit coupling is left out, which can move the gradients at and beside Pt. In our tests it moved some heavy elements' by next to nothing, and Bi's in Bi₂Se₃ by over half.", "We haven't compared a gradient at Pt with measurement, so the known error doesn't cover it."], "caution": "Some of these results are doubtful; see the notes after them.", "structure": {"cell": {"a": 4.319, "c": 4.255}, "sites": [["La", "1a", 0, 0, 0], ["Rh", "2e", 0, 0.5, 0.5], ["Pt", "1c", 0.5, 0.5, 0], ["B", "1d", 0.5, 0.5, 0.5]], "relaxed_in": "r²SCAN", "starting_structure": "a calculated one from the Open Quantum Materials Database"}, "values": {"sites": {"La": {"Vzz_1e21_V_per_m2": 3.8, "asymmetry": 0.0, "isotope": "139La", "quadrupole_coupling_size_MHz": 18.9, "highest_NQR_line_MHz": 4.05}, "Rh": {"Vzz_1e21_V_per_m2": -3.58, "asymmetry": 0.99}, "Pt": {"Vzz_1e21_V_per_m2": -23.2, "asymmetry": 0.0, "Vzz_axis": "along c (towards a neighbouring B)"}, "B": {"Vzz_1e21_V_per_m2": -0.1, "asymmetry": 0.0, "isotope": "11B", "quadrupole_coupling_size_MHz": 0.095, "highest_NQR_line_MHz": 0.048}}}, "ground_state": {"method": "r²SCAN", "program": "dft", "energy_above_hull_meV_per_atom": 44, "magnetic_order": "none"}, "notes_on_the_results": {"notes": ["By Löwdin's projections in the DFT code, Pt's d orbitals hold 8.88 electrons, and dxy + dx²−y² − (dxz + dyz)/2 − dz² is +0.29, with z along the axis of Vzz. These counts move charge from anions to cations, so they compare only between sites with like neighbours, and to about 0.03 electron. A positive imbalance makes Vzz more positive, but uneven p orbitals, which aren't counted, often outweigh it.", "The gradient at Pt is what is left of large parts that cancel.", "At La, Rh and B, a coarser mesh of k-points may change the gradient by up to a quarter, or by 0.04 × 10²¹ V/m² where it is small.", "Where the asymmetry is near 1, Vzz's sign and axis say little."]}, "run_times": {"this_property": ["r²SCAN single point with electric field gradients (5 atoms, 5,096 k-points): 2.0 min on 4 vCPUs (Intel Xeon).", "r²SCAN single point with electric field gradients on a coarser k-mesh as a check (5 atoms, 2,304 k-points): 15 s on 4 vCPUs (Intel Xeon).", "r²SCAN single point (5 atoms, 1,024 k-points): 14 s on 4 vCPUs (AMD EPYC).", "Together these used 9.8 vCPU-minutes."]}}